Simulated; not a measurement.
{"formula": "La2CdO4", "space_group": "C2/m", "property": "refractive index and optical absorption", "method": {"name": "r²SCAN by independent particles, moved to HSE06's gap, without excitons, local fields, phonons or spin–orbit coupling", "program": "dft", "known_error": "In our tests on 54 crystals with direct gaps over 1.2 eV, it missed the refractive index measured below the gap by 3% on average, while Abbe numbers were about a quarter too high, and absorption near the edge was often only half the measured."}, "notes": ["r²SCAN misplaces the f levels of La, so the transitions from or to them are unreliable.", "The onsets share the error of HSE06's gap. In our tests on 31 oxides and halides of Zn, Cd, Ga, In, Ge, Sn or Sb, HSE06's gap was nearly always narrower than the measured one, by 0.55 eV on average.", "The remaining notes are on the crystal's structure and ground state.", "The gap in r²SCAN is typically 20 to 30% too narrow, by our tests."], "structure": {"cell": {"a": 14.32, "b": 3.829, "c": 10.565, "beta": 121.81}, "sites": [["La", "4i", 0.1134, 0, 0.4552], ["La", "4i", 0.3428, 0, 0.1879], ["Cd", "4i", 0.352, 0, 0.7925], ["O", "4i", 0.0812, 0, 0.6532], ["O", "4i", 0.2548, 0, 0.3664], ["O", "4i", 0.295, 0, 0.9353], ["O", "4i", 0.4568, 0, 0.7125]], "relaxed_in": "r²SCAN", "starting_structure": "a calculated one, made by putting other elements into a structure from the Materials Project or the Crystallography Open Database and relaxing it with the learned potential PET-OMat"}, "values": {"refractive_index_at_long_wavelengths": 1.98, "electronic_permittivity": 3.91, "refractive_index_at_589_nm": 2.02, "refractive_index_at_589_nm_by_polarisation": {"at 49° from a": 2.0, "along b": 2.01, "at 18° from c": 2.06}, "birefringence_at_long_wavelengths": 0.055, "birefringence_at_589_nm": 0.061, "abbe_number": 30, "onset_of_direct_absorption_at_1_per_μm_eV": 4.01, "onset_above_band_gap_eV": 0.27, "onset_of_direct_absorption_at_10_per_μm_eV": 5.19, "direct_absorption_at_589_nm_per_μm": 0, "efficiency_of_an_ideal_solar_cell_0.5_μm_thick_by_direct_absorption_percent": 0.2}, "ground_state": {"method": "r²SCAN", "program": "dft", "energy_above_hull_meV_per_atom": 41, "magnetic_order": "none"}, "notes_on_the_results": {"notes": ["Every transition is moved up by 0.98 eV, which makes the least direct gap 3.74 eV, as in HSE06. That is also its band gap.", "The transition across r²SCAN's least direct gap, at Γ, is weak: its Kane energy 2|p|²/m is 0.30 eV, as a mean over polarisations. The first transition at that point whose mean Kane energy is 1 eV or more lies 2.26 eV higher.", "Some polarisation reaches 1 per μm at 3.77 eV, and at 4.17 eV all of them do, a spread of 0.41 eV. The first polarisation lies at 49° from a and the last along b, 90° apart.", "Up to 11 eV, the mean ε₂, smoothed by 0.1 eV, has a peak of 5.5 at 7.4 eV."]}, "run_times": {"this_property": ["HSE06 single point with band energies (14 atoms, 54 k-points, bands at 5 k-points): 57 s on 16 vCPUs (Intel Xeon).", "r²SCAN single point with independent-particle optics (14 atoms, 81 k-points, 164 bands, k·p interpolation between the k-points): 96 s on 4 vCPUs (Intel Xeon).", "r²SCAN single point with independent-particle optics (14 atoms, 81 k-points, 1 k-point for the optics, 73 empty bands): 41 s on 4 vCPUs (Intel Xeon).", "Together these used 24 vCPU-minutes."]}}